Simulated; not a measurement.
{"formula": "TlMo2O2Cl7", "space_group": "Pmmn", "property": "orbital make-up of the electronic states", "method": {"name": "r²SCAN+U+rVV10 (U = 2.7 eV on Mo), with Löwdin's projections of the states", "program": "our DFT code", "known_error": "In our tests on eleven compounds of Cr to Ni, VASP's U, which acts on other orbitals than our DFT code's, gave the d states 1 to 9 points more of the valence edge, in one made the lowest empty state another band's, and moved the d states' centre up by up to 0.4 eV and the anion's p down by up to 0.6 in the five where those were compared, while another choice of orbitals often changes a share by 10 to 60% of itself."}, "notes": ["Our DFT code projects the states on free atoms' orbitals, made orthogonal by Löwdin's method, and our own script averages over energy, so counts and shares are approximate.", "A shell's centre is the mean energy of the middle 80% of its filled states, over all its element's atoms, and its marks are the means around their 10% and 90% points. Its count includes its share of the bonds, so a formally empty shell has one too.", "What a shell has below the lowest energy that is counted, as in the 2s bands of N, O and F, is left out, so its count can be short.", "Energies are from the valence-band top, and states are counted down to −12 eV, or −17 for Tl 6s. A shell may have gaps between its marks, so its centre is a mean and needn't be a level. Weight in a distant band can pull a mark far out, and the centre too.", "The U lowers the filled states of the shell that it acts on and raises the empty ones, so these figures depend on its size.", "The shares of the highest filled and the lowest empty state are means over any states that are degenerate with them. Those within 0.3 eV can differ, since a flatter band nearby can outweigh that state.", "The rest of the states lies in shells that aren't named, such as most elements' outer s, or in no orbital, as between the atoms. Most metals' empty p shells aren't projected on, so their neighbours' counts and shares take in part of that weight.", "These states are calculated without spin–orbit coupling, which would split Tl 6p.", "The remaining notes are on the crystal's structure and ground state.", "r²SCAN+U+rVV10 can choose the wrong magnetic order, or give one to a crystal that really has none.", "A U can give moments to a compound with one d electron that really has none, as it does the metal SrVO₃, and VO₂, whose ions really pair."], "caution": "The crystal's structure or ground state is in some doubt; see the notes after the results.", "structure": {"origin_choice": 2, "cell": {"a": 6.894, "b": 9.517, "c": 8.813}, "sites": [["Tl", "2a", 0.25, 0.25, 0.0502], ["Mo", "4e", 0.25, 0.5659, 0.6777], ["O", "4e", 0.25, 0.0075, 0.5076], ["Cl", "2b", 0.25, 0.75, 0.9076], ["Cl", "4f", 0.5097, 0.25, 0.3996], ["Cl", "8g", 0.0085, 0.0559, 0.8061]], "relaxed_in": "r²SCAN+U+rVV10 (U = 2.7 eV on Mo)", "starting_structure": "a calculated one from the Materials Project"}, "values": {"filled_shells": {"Tl 6s": {"electrons_per_atom": 2.0, "centre_eV": -2.95, "lower_mark_eV": -4.6, "upper_mark_eV": -0.8}, "Tl 6p": {"electrons_per_atom": 0.5, "centre_eV": -2.35, "lower_mark_eV": -4.1, "upper_mark_eV": -0.6}, "Mo 4d": {"electrons_per_atom": 3.8, "centre_eV": -4.05, "lower_mark_eV": -5.1, "upper_mark_eV": -1.3}, "O 2p": {"electrons_per_atom": 4.4, "centre_eV": -4.0, "lower_mark_eV": -5.0, "upper_mark_eV": -1.9}, "Cl 3p": {"electrons_per_atom": 5.3, "centre_eV": -2.3, "lower_mark_eV": -4.3, "upper_mark_eV": -1.0}}, "shares_within_0.3_eV_of_the_valence_band_top_percent": {"Cl 3p": 57, "Mo 4d": 29, "Tl 6s": 9, "Tl 6p": 3, "the rest": 1}, "shares_within_0.3_eV_of_the_conduction_band_bottom_percent": {"Mo 4d": 60, "O 2p": 24, "Cl 3p": 11, "Tl 6p": 1, "the rest": 4}, "shares_of_the_highest_filled_state_percent": {"Cl 3p": 56, "Mo 4d": 26, "Tl 6s": 14, "Tl 6p": 2, "O 2p": 1, "the rest": 1}, "shares_of_the_lowest_empty_state_percent": {"Mo 4d": 59, "O 2p": 26, "Cl 3p": 10, "Tl 6p": 1, "the rest": 4}}, "ground_state": {"method": "r²SCAN+U+rVV10", "program": "our DFT code", "energy_above_hull_meV_per_atom": 34, "magnetic_order": "antiferromagnetic"}, "notes_on_the_results": {"notes": ["The remaining notes are on the crystal's structure and ground state.", "The electrons with a U may settle in several states, and this is the lowest that a search found in this cell.", "The gap in r²SCAN+U+rVV10 may be too narrow, but a U on Mo or W can also open a gap in a crystal that is really a metal."]}, "run_times": {"this_property": ["Our DFT code, r²SCAN+U+rVV10 single point with density of states (48 atoms, 3×3×3 k-mesh, 150-point k-mesh for the density of states, spin-polarised): 4.6 min on 16 vCPUs (AMD EPYC)."]}}